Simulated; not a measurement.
{"series": "A free film of monoclinic (P2₁/c) ZrO2 with (001) faces, 6 layers of cations thick, at its crystal's own lattice, with both faces ended alike", "what_changes": "the ending", "about": "These values are gathered from the members' own records, and the series may have further members that aren't given here. A pair of members is compared in the methods that have both. The methods disagree on it if two put it in opposite orders, each by more than any stated margin, and it's otherwise too close to tell if one is within that margin. Signs are counted likewise. A percentage is null where the mean size is within the margin. Agreement between methods doesn't show that they're right.", "quantities": [{"quantity": "the film's gap, in eV", "methods_and_checks": [{"for": ["bare"], "about": "Single points, in VASP unless another code is named, on r²SCAN+rVV10 structures that the learned potential PET-MAD searched, at 0 K with static nuclei. One-shot HSE06 is HSE06's energy and levels on r²SCAN+rVV10's orbitals, without self-consistency. The crystals' ionisation energies in HSE06, one-shot or self-consistent, against 9 from photoemission on oxides and GaN: 7% off on average (our mark is 10%), and 3 are too large in size; the changes between them are 71% off (mark 50%), and 24 of 27 go the right way. This missed our marks. A search with twice the effort, from another seed, found a lower form, by over 0.02 J/m², in 0 of 40 bare films that keep their phase. The largest gain was 0.00 J/m², or 0% of their mean surface energy. The records give the forms so found, but a film with no such start may have missed as much. One-shot gaps are wider than self-consistent ones by 10% in TiO2, 32% in CeO2, and within 5% of them in our other compounds that had both."}, {"for": ["1 × (H2O taken up) on each face", "2 × (H2O taken up) on each face", "3 × (H2O taken up) on each face", "4 × (H2O taken up) on each face", "1 × (HF taken up) on each face", "2 × (HF taken up) on each face", "1 × (HCl taken up) on each face", "2 × (HCl taken up) on each face", "1 × (NH3 taken up) on each face", "2 × (NH3 taken up) on each face", "1 × (O replaced by NH) on each face", "2 × (O replaced by NH) on each face"], "about": "Single points, in VASP unless another code is named, on r²SCAN+rVV10 structures that the learned potential PET-MAD searched, at 0 K with static nuclei. One-shot HSE06 is HSE06's energy and levels on r²SCAN+rVV10's orbitals, without self-consistency. The crystals' ionisation energies in HSE06, one-shot or self-consistent, against 9 from photoemission on oxides and GaN: 7% off on average (our mark is 10%), and 3 are too large in size; the changes between them are 71% off (mark 50%), and 24 of 27 go the right way. This missed our marks. A search with twice the effort, from another seed, found a lower form, by over 0.02 J/m², in 3 of 34 films with an ending or moved ions that keep their phase. The largest gain was 0.09 J/m², or 8% of their mean surface energy. The records give the forms so found, but a film with no such start may have missed as much. With hydrogen on the faces, the levels depend on which of several nearly tied arrangements is lowest. In 33 of our first 94 watered films with several forms, those within 0.1 eV of each other differed by over 0.5 eV in the vacuum's step, and by up to 1.9 eV, or 30% of an ionisation energy. One-shot gaps are wider than self-consistent ones by 10% in TiO2, 32% in CeO2, and within 5% of them in our other compounds that had both."}, {"for": ["1 × (O replaced by 2 F) on each face", "2 × (O replaced by 2 F) on each face", "1 × (O replaced by 2 Cl) on each face", "1 × (3 O replaced by 2 N) on each face", "1 × (O added as a peroxide) on each face", "2 × (O added as a peroxide) on each face"], "about": "Single points, in VASP unless another code is named, on r²SCAN+rVV10 structures that the learned potential PET-MAD searched, at 0 K with static nuclei. One-shot HSE06 is HSE06's energy and levels on r²SCAN+rVV10's orbitals, without self-consistency. The crystals' ionisation energies in HSE06, one-shot or self-consistent, against 9 from photoemission on oxides and GaN: 7% off on average (our mark is 10%), and 3 are too large in size; the changes between them are 71% off (mark 50%), and 24 of 27 go the right way. This missed our marks. A search with twice the effort, from another seed, found a lower form, by over 0.02 J/m², in 3 of 34 films with an ending or moved ions that keep their phase. The largest gain was 0.09 J/m², or 8% of their mean surface energy. The records give the forms so found, but a film with no such start may have missed as much. One-shot gaps are wider than self-consistent ones by 10% in TiO2, 32% in CeO2, and within 5% of them in our other compounds that had both."}], "members": [{"member": "bare", "r²SCAN+rVV10": 3.96, "one-shot HSE06": 5.15, "HSE06": 5.03}, {"member": "1 × (H2O taken up) on each face", "r²SCAN+rVV10": 4.24, "one-shot HSE06": 5.44, "HSE06": 5.34}, {"member": "2 × (H2O taken up) on each face", "r²SCAN+rVV10": 4.23, "one-shot HSE06": 5.41, "HSE06": 5.32}, {"member": "3 × (H2O taken up) on each face", "r²SCAN+rVV10": 4.33, "one-shot HSE06": 5.53, "HSE06": 5.44}, {"member": "4 × (H2O taken up) on each face", "note": "Some of its molecules are on no cation, and its levels depend on how those are turned, so they aren't compared."}, {"member": "1 × (HF taken up) on each face", "r²SCAN+rVV10": 4.27, "one-shot HSE06": 5.46, "HSE06": 5.37}, {"member": "2 × (HF taken up) on each face", "r²SCAN+rVV10": 4.49, "one-shot HSE06": 5.68, "HSE06": 5.59}, {"member": "1 × (HCl taken up) on each face", "r²SCAN+rVV10": 3.9, "one-shot HSE06": 5.07, "HSE06": 4.95}, {"member": "2 × (HCl taken up) on each face", "r²SCAN+rVV10": 3.44, "one-shot HSE06": 4.54, "HSE06": 4.39}, {"member": "1 × (NH3 taken up) on each face", "r²SCAN+rVV10": 3.7, "one-shot HSE06": 4.85, "HSE06": 4.76}, {"member": "2 × (NH3 taken up) on each face", "note": "The first empty level of the film lies so near the vacuum's that it may be a state of the vacuum.", "r²SCAN+rVV10": 3.88, "one-shot HSE06": 4.5, "HSE06": 4.42}, {"member": "1 × (O replaced by 2 F) on each face", "r²SCAN+rVV10": 4.11, "one-shot HSE06": 5.31, "HSE06": 5.2}, {"member": "2 × (O replaced by 2 F) on each face", "r²SCAN+rVV10": 4.3, "one-shot HSE06": 5.5, "HSE06": 5.41}, {"member": "1 × (O replaced by 2 Cl) on each face", "r²SCAN+rVV10": 4.04, "one-shot HSE06": 5.13, "HSE06": 5.0}, {"member": "1 × (O replaced by NH) on each face", "r²SCAN+rVV10": 3.09, "one-shot HSE06": 4.07, "HSE06": 3.98}, {"member": "2 × (O replaced by NH) on each face", "r²SCAN+rVV10": 3.51, "one-shot HSE06": 4.48, "HSE06": 4.4}, {"member": "1 × (3 O replaced by 2 N) on each face", "r²SCAN+rVV10": 3.24, "one-shot HSE06": 4.31, "HSE06": 4.23}, {"member": "1 × (O added as a peroxide) on each face", "r²SCAN+rVV10": 3.8, "one-shot HSE06": 5.16, "HSE06": 5.06}, {"member": "2 × (O added as a peroxide) on each face", "r²SCAN+rVV10": 3.16, "one-shot HSE06": 4.49, "HSE06": 4.33}], "agreement": {"margin": 0.05, "all methods": {"on_each_member's_sign": {"agree": 18, "disagree": 0}, "on_each_pair's_order": {"agree": 133, "disagree": 6, "too_close_to_tell": 14}}, "one-shot HSE06 against r²SCAN+rVV10": {"on_each_member's_sign": {"agree": 18, "disagree": 0}, "on_each_pair's_order": {"agree": 134, "disagree": 5, "too_close_to_tell": 14}, "mean_difference": 1.13, "mean_absolute_difference_as_percent_of_the_mean_size": 29.3, "mean_absolute_difference_in_changes_between_members_as_percent_of_their_mean_size": 31.6}, "HSE06 against r²SCAN+rVV10": {"on_each_member's_sign": {"agree": 18, "disagree": 0}, "on_each_pair's_order": {"agree": 136, "disagree": 5, "too_close_to_tell": 12}, "mean_difference": 1.03, "mean_absolute_difference_as_percent_of_the_mean_size": 26.6, "mean_absolute_difference_in_changes_between_members_as_percent_of_their_mean_size": 30.6}}}, {"quantity": "the crystal's ionisation energy through the film's faces, as their mean, in eV", "methods_and_checks": [{"for": ["bare"], "about": "Single points, in VASP unless another code is named, on r²SCAN+rVV10 structures that the learned potential PET-MAD searched, at 0 K with static nuclei. One-shot HSE06 is HSE06's energy and levels on r²SCAN+rVV10's orbitals, without self-consistency. The crystals' ionisation energies in HSE06, one-shot or self-consistent, against 9 from photoemission on oxides and GaN: 7% off on average (our mark is 10%), and 3 are too large in size; the changes between them are 71% off (mark 50%), and 24 of 27 go the right way. This missed our marks. A search with twice the effort, from another seed, found a lower form, by over 0.02 J/m², in 0 of 40 bare films that keep their phase. The largest gain was 0.00 J/m², or 0% of their mean surface energy. The records give the forms so found, but a film with no such start may have missed as much. One-shot gaps are wider than self-consistent ones by 10% in TiO2, 32% in CeO2, and within 5% of them in our other compounds that had both."}, {"for": ["1 × (H2O taken up) on each face", "2 × (H2O taken up) on each face", "3 × (H2O taken up) on each face", "4 × (H2O taken up) on each face", "1 × (HF taken up) on each face", "2 × (HF taken up) on each face", "1 × (HCl taken up) on each face", "2 × (HCl taken up) on each face", "1 × (NH3 taken up) on each face", "2 × (NH3 taken up) on each face", "1 × (O replaced by NH) on each face", "2 × (O replaced by NH) on each face"], "about": "Single points, in VASP unless another code is named, on r²SCAN+rVV10 structures that the learned potential PET-MAD searched, at 0 K with static nuclei. One-shot HSE06 is HSE06's energy and levels on r²SCAN+rVV10's orbitals, without self-consistency. The crystals' ionisation energies in HSE06, one-shot or self-consistent, against 9 from photoemission on oxides and GaN: 7% off on average (our mark is 10%), and 3 are too large in size; the changes between them are 71% off (mark 50%), and 24 of 27 go the right way. This missed our marks. A search with twice the effort, from another seed, found a lower form, by over 0.02 J/m², in 3 of 34 films with an ending or moved ions that keep their phase. The largest gain was 0.09 J/m², or 8% of their mean surface energy. The records give the forms so found, but a film with no such start may have missed as much. With hydrogen on the faces, the levels depend on which of several nearly tied arrangements is lowest. In 33 of our first 94 watered films with several forms, those within 0.1 eV of each other differed by over 0.5 eV in the vacuum's step, and by up to 1.9 eV, or 30% of an ionisation energy. One-shot gaps are wider than self-consistent ones by 10% in TiO2, 32% in CeO2, and within 5% of them in our other compounds that had both."}, {"for": ["1 × (O replaced by 2 F) on each face", "2 × (O replaced by 2 F) on each face", "1 × (O replaced by 2 Cl) on each face", "1 × (3 O replaced by 2 N) on each face", "1 × (O added as a peroxide) on each face", "2 × (O added as a peroxide) on each face"], "about": "Single points, in VASP unless another code is named, on r²SCAN+rVV10 structures that the learned potential PET-MAD searched, at 0 K with static nuclei. One-shot HSE06 is HSE06's energy and levels on r²SCAN+rVV10's orbitals, without self-consistency. The crystals' ionisation energies in HSE06, one-shot or self-consistent, against 9 from photoemission on oxides and GaN: 7% off on average (our mark is 10%), and 3 are too large in size; the changes between them are 71% off (mark 50%), and 24 of 27 go the right way. This missed our marks. A search with twice the effort, from another seed, found a lower form, by over 0.02 J/m², in 3 of 34 films with an ending or moved ions that keep their phase. The largest gain was 0.09 J/m², or 8% of their mean surface energy. The records give the forms so found, but a film with no such start may have missed as much. One-shot gaps are wider than self-consistent ones by 10% in TiO2, 32% in CeO2, and within 5% of them in our other compounds that had both."}], "members": [{"member": "bare", "r²SCAN+rVV10": 7.62, "one-shot HSE06": 8.35, "HSE06": 8.33}, {"member": "1 × (H2O taken up) on each face", "r²SCAN+rVV10": 7.07, "one-shot HSE06": 7.8, "HSE06": 7.8}, {"member": "2 × (H2O taken up) on each face", "r²SCAN+rVV10": 6.39, "one-shot HSE06": 7.12, "HSE06": 7.09}, {"member": "3 × (H2O taken up) on each face", "r²SCAN+rVV10": 6.11, "one-shot HSE06": 6.84, "HSE06": 6.81}, {"member": "4 × (H2O taken up) on each face", "note": "Some of its molecules are on no cation, and its levels depend on how those are turned, so they aren't compared."}, {"member": "1 × (HF taken up) on each face", "r²SCAN+rVV10": 7.8, "one-shot HSE06": 8.53, "HSE06": 8.55}, {"member": "2 × (HF taken up) on each face", "r²SCAN+rVV10": 7.5, "one-shot HSE06": 8.24, "HSE06": 8.28}, {"member": "1 × (HCl taken up) on each face", "r²SCAN+rVV10": 7.64, "one-shot HSE06": 8.37, "HSE06": 8.36}, {"member": "2 × (HCl taken up) on each face", "r²SCAN+rVV10": 8.99, "one-shot HSE06": 9.73, "HSE06": 9.74}, {"member": "1 × (NH3 taken up) on each face", "r²SCAN+rVV10": 6.51, "one-shot HSE06": 7.24, "HSE06": 7.22}, {"member": "2 × (NH3 taken up) on each face", "note": "The first empty level of the film lies so near the vacuum's that it may be a state of the vacuum.", "r²SCAN+rVV10": 4.66, "one-shot HSE06": 5.39, "HSE06": 5.32}, {"member": "1 × (O replaced by 2 F) on each face", "r²SCAN+rVV10": 7.71, "one-shot HSE06": 8.45, "HSE06": 8.45}, {"member": "2 × (O replaced by 2 F) on each face", "r²SCAN+rVV10": 9.33, "one-shot HSE06": 10.06, "HSE06": 10.17}, {"member": "1 × (O replaced by 2 Cl) on each face", "r²SCAN+rVV10": 8.4, "one-shot HSE06": 9.13, "HSE06": 9.1}, {"member": "1 × (O replaced by NH) on each face", "r²SCAN+rVV10": 6.65, "one-shot HSE06": 7.38, "HSE06": 7.36}, {"member": "2 × (O replaced by NH) on each face", "r²SCAN+rVV10": 5.9, "one-shot HSE06": 6.63, "HSE06": 6.53}, {"member": "1 × (3 O replaced by 2 N) on each face", "r²SCAN+rVV10": 7.9, "one-shot HSE06": 8.63, "HSE06": 8.62}, {"member": "1 × (O added as a peroxide) on each face", "r²SCAN+rVV10": 7.56, "one-shot HSE06": 8.29, "HSE06": 8.29}, {"member": "2 × (O added as a peroxide) on each face", "r²SCAN+rVV10": 8.81, "one-shot HSE06": 9.54, "HSE06": 9.64}], "agreement": {"margin": 0.05, "all methods": {"on_each_member's_sign": {"agree": 18, "disagree": 0}, "on_each_pair's_order": {"agree": 149, "disagree": 0, "too_close_to_tell": 4}}, "one-shot HSE06 against r²SCAN+rVV10": {"on_each_member's_sign": {"agree": 18, "disagree": 0}, "on_each_pair's_order": {"agree": 151, "disagree": 0, "too_close_to_tell": 2}, "mean_difference": 0.732, "mean_absolute_difference_as_percent_of_the_mean_size": 9.9, "mean_absolute_difference_in_changes_between_members_as_percent_of_their_mean_size": 0.2}, "HSE06 against r²SCAN+rVV10": {"on_each_member's_sign": {"agree": 18, "disagree": 0}, "on_each_pair's_order": {"agree": 149, "disagree": 0, "too_close_to_tell": 4}, "mean_difference": 0.728, "mean_absolute_difference_as_percent_of_the_mean_size": 9.9, "mean_absolute_difference_in_changes_between_members_as_percent_of_their_mean_size": 4.1}}}, {"quantity": "the mean surface stress, in N/m", "methods_and_checks": [{"for": ["bare"], "about": "Single points, in VASP unless another code is named, on r²SCAN+rVV10 structures that the learned potential PET-MAD searched, at 0 K with static nuclei. One-shot HSE06 is HSE06's energy and levels on r²SCAN+rVV10's orbitals, without self-consistency. It hasn't been checked against measurements. A search with twice the effort, from another seed, found a lower form, by over 0.02 J/m², in 0 of 40 bare films that keep their phase. The largest gain was 0.00 J/m², or 0% of their mean surface energy. The records give the forms so found, but a film with no such start may have missed as much."}, {"for": ["1 × (H2O taken up) on each face", "2 × (H2O taken up) on each face", "3 × (H2O taken up) on each face", "4 × (H2O taken up) on each face", "1 × (HF taken up) on each face", "2 × (HF taken up) on each face", "1 × (HCl taken up) on each face", "2 × (HCl taken up) on each face", "1 × (NH3 taken up) on each face", "2 × (NH3 taken up) on each face", "1 × (O replaced by 2 F) on each face", "2 × (O replaced by 2 F) on each face", "1 × (O replaced by 2 Cl) on each face", "1 × (O replaced by NH) on each face", "2 × (O replaced by NH) on each face", "1 × (3 O replaced by 2 N) on each face", "1 × (O added as a peroxide) on each face", "2 × (O added as a peroxide) on each face"], "about": "Single points, in VASP unless another code is named, on r²SCAN+rVV10 structures that the learned potential PET-MAD searched, at 0 K with static nuclei. One-shot HSE06 is HSE06's energy and levels on r²SCAN+rVV10's orbitals, without self-consistency. It hasn't been checked against measurements. A search with twice the effort, from another seed, found a lower form, by over 0.02 J/m², in 3 of 34 films with an ending or moved ions that keep their phase. The largest gain was 0.09 J/m², or 8% of their mean surface energy. The records give the forms so found, but a film with no such start may have missed as much."}], "members": [{"member": "bare", "r²SCAN+rVV10": 3.6}, {"member": "1 × (H2O taken up) on each face", "r²SCAN+rVV10": 0.88}, {"member": "2 × (H2O taken up) on each face", "r²SCAN+rVV10": 0.62}, {"member": "3 × (H2O taken up) on each face", "r²SCAN+rVV10": -3.02}, {"member": "4 × (H2O taken up) on each face", "note": "Some of its molecules are on no cation, and its levels depend on how those are turned, so they aren't compared.", "r²SCAN+rVV10": -0.05}, {"member": "1 × (HF taken up) on each face", "r²SCAN+rVV10": 1.27}, {"member": "2 × (HF taken up) on each face", "r²SCAN+rVV10": 0.69}, {"member": "1 × (HCl taken up) on each face", "r²SCAN+rVV10": -0.46}, {"member": "2 × (HCl taken up) on each face", "r²SCAN+rVV10": -2.6}, {"member": "1 × (NH3 taken up) on each face", "r²SCAN+rVV10": 0.21}, {"member": "2 × (NH3 taken up) on each face", "note": "The first empty level of the film lies so near the vacuum's that it may be a state of the vacuum.", "r²SCAN+rVV10": -0.84}, {"member": "1 × (O replaced by 2 F) on each face", "r²SCAN+rVV10": 0.91}, {"member": "2 × (O replaced by 2 F) on each face", "r²SCAN+rVV10": -0.38}, {"member": "1 × (O replaced by 2 Cl) on each face"}, {"member": "1 × (O replaced by NH) on each face", "r²SCAN+rVV10": 3.17}, {"member": "2 × (O replaced by NH) on each face", "r²SCAN+rVV10": 0.29}, {"member": "1 × (3 O replaced by 2 N) on each face", "r²SCAN+rVV10": 2.33}, {"member": "1 × (O added as a peroxide) on each face", "r²SCAN+rVV10": 3.79}, {"member": "2 × (O added as a peroxide) on each face", "r²SCAN+rVV10": 0.92}]}, {"quantity": "the mean surface energy of its two faces, against free H2O at 0 K, in J/m²", "methods_and_checks": ["Single points, in VASP unless another code is named, on r²SCAN+rVV10 structures that the learned potential PET-MAD searched, at 0 K with static nuclei. One-shot HSE06 is HSE06's energy and levels on r²SCAN+rVV10's orbitals, without self-consistency. r²SCAN+rVV10's adsorption energies of water, with no vibrations, against 10 heats measured on oxides' powders: 39% off on average (our mark is 25%), and 10 are too large in size; the changes between them are 59% off (mark 50%), and 26 of 33 go the right way. This missed our marks. r²SCAN+rVV10's adsorption energies of water and ammonia, with no vibrations, against 6 from thermal desorption off single faces of TiO2 and MgO: 24% off on average (our mark is 25%), and 5 are too large in size; the changes between them are 40% off (mark 50%), and 6 of 6 go the right way. This met our marks. r²SCAN+rVV10's surface energies with water, against 7 measured on powders: 62% off on average (our mark is 25%), and 0 are too large in size; the changes between them are 92% off (mark 50%), and 13 of 17 go the right way. This missed our marks. A search with twice the effort, from another seed, found a lower form, by over 0.02 J/m², in 3 of 34 films with an ending or moved ions that keep their phase. The largest gain was 0.09 J/m², or 8% of their mean surface energy. The records give the forms so found, but a film with no such start may have missed as much."], "members": [{"member": "1 × (H2O taken up) on each face", "r²SCAN+rVV10": 0.548, "r²SCAN": 0.409, "PBEsol": 0.379, "LDA": 0.357, "one-shot HSE06": 0.407, "HSE06": 0.403}, {"member": "2 × (H2O taken up) on each face", "r²SCAN+rVV10": -0.052, "r²SCAN": -0.093, "PBEsol": -0.137, "LDA": -0.388, "one-shot HSE06": 0.026, "HSE06": 0.021}, {"member": "3 × (H2O taken up) on each face", "r²SCAN+rVV10": -0.535, "r²SCAN": -0.447, "PBEsol": -0.511, "LDA": -1.101, "one-shot HSE06": -0.181, "HSE06": -0.189}, {"member": "4 × (H2O taken up) on each face", "note": "Some of its molecules are on no cation, and its levels depend on how those are turned, so they aren't compared.", "r²SCAN+rVV10": -1.039, "r²SCAN": -0.945, "PBEsol": -1.06, "LDA": -1.716, "one-shot HSE06": -0.67, "HSE06": -0.683}], "agreement": {"margin": 0.02, "all methods": {"on_each_member's_sign": {"agree": 3, "disagree": 1}, "on_each_pair's_order": {"agree": 6, "disagree": 0}}, "r²SCAN against r²SCAN+rVV10": {"on_each_member's_sign": {"agree": 4, "disagree": 0}, "on_each_pair's_order": {"agree": 6, "disagree": 0}, "mean_difference": 0.0005, "mean_absolute_difference_as_percent_of_the_mean_size": 16.7, "mean_absolute_difference_in_changes_between_members_as_percent_of_their_mean_size": 15.8}, "PBEsol against r²SCAN+rVV10": {"on_each_member's_sign": {"agree": 4, "disagree": 0}, "on_each_pair's_order": {"agree": 6, "disagree": 0}, "mean_difference": -0.0628, "mean_absolute_difference_as_percent_of_the_mean_size": 13.8, "mean_absolute_difference_in_changes_between_members_as_percent_of_their_mean_size": 12.3}, "LDA against r²SCAN+rVV10": {"on_each_member's_sign": {"agree": 4, "disagree": 0}, "on_each_pair's_order": {"agree": 6, "disagree": 0}, "mean_difference": -0.443, "mean_absolute_difference_as_percent_of_the_mean_size": 81.4, "mean_absolute_difference_in_changes_between_members_as_percent_of_their_mean_size": 32.2}, "one-shot HSE06 against r²SCAN+rVV10": {"on_each_member's_sign": {"agree": 3, "disagree": 1}, "on_each_pair's_order": {"agree": 6, "disagree": 0}, "mean_difference": 0.165, "mean_absolute_difference_as_percent_of_the_mean_size": 43.3, "mean_absolute_difference_in_changes_between_members_as_percent_of_their_mean_size": 34.4}, "HSE06 against r²SCAN+rVV10": {"on_each_member's_sign": {"agree": 3, "disagree": 1}, "on_each_pair's_order": {"agree": 6, "disagree": 0}, "mean_difference": 0.157, "mean_absolute_difference_as_percent_of_the_mean_size": 42.3, "mean_absolute_difference_in_changes_between_members_as_percent_of_their_mean_size": 33.9}}}, {"quantity": "the film's energy over the compound's usual crystal, against free H2O at 0 K, in meV per cation", "methods_and_checks": ["Single points, in VASP unless another code is named, on r²SCAN+rVV10 structures that the learned potential PET-MAD searched, at 0 K with static nuclei. One-shot HSE06 is HSE06's energy and levels on r²SCAN+rVV10's orbitals, without self-consistency. r²SCAN+rVV10's adsorption energies of water, with no vibrations, against 10 heats measured on oxides' powders: 39% off on average (our mark is 25%), and 10 are too large in size; the changes between them are 59% off (mark 50%), and 26 of 33 go the right way. This missed our marks. r²SCAN+rVV10's adsorption energies of water and ammonia, with no vibrations, against 6 from thermal desorption off single faces of TiO2 and MgO: 24% off on average (our mark is 25%), and 5 are too large in size; the changes between them are 40% off (mark 50%), and 6 of 6 go the right way. This met our marks. r²SCAN+rVV10's surface energies with water, against 7 measured on powders: 62% off on average (our mark is 25%), and 0 are too large in size; the changes between them are 92% off (mark 50%), and 13 of 17 go the right way. This missed our marks. A search with twice the effort, from another seed, found a lower form, by over 0.02 J/m², in 3 of 34 films with an ending or moved ions that keep their phase. The largest gain was 0.09 J/m², or 8% of their mean surface energy. The records give the forms so found, but a film with no such start may have missed as much."], "members": [{"member": "1 × (H2O taken up) on each face", "r²SCAN+rVV10": 153.0, "r²SCAN": 114.1, "PBEsol": 105.7, "LDA": 99.6, "one-shot HSE06": 113.5, "HSE06": 112.5}, {"member": "2 × (H2O taken up) on each face", "r²SCAN+rVV10": -14.5, "r²SCAN": -26.0, "PBEsol": -38.2, "LDA": -108.4, "one-shot HSE06": 7.3, "HSE06": 5.9}, {"member": "3 × (H2O taken up) on each face", "r²SCAN+rVV10": -149.5, "r²SCAN": -124.7, "PBEsol": -142.8, "LDA": -307.5, "one-shot HSE06": -50.6, "HSE06": -52.7}, {"member": "4 × (H2O taken up) on each face", "note": "Some of its molecules are on no cation, and its levels depend on how those are turned, so they aren't compared.", "r²SCAN+rVV10": -290.2, "r²SCAN": -263.8, "PBEsol": -295.9, "LDA": -479.2, "one-shot HSE06": -187.0, "HSE06": -190.7}], "agreement": {"margin": 3.0, "all methods": {"on_each_member's_sign": {"agree": 3, "disagree": 1}, "on_each_pair's_order": {"agree": 6, "disagree": 0}}, "r²SCAN against r²SCAN+rVV10": {"on_each_member's_sign": {"agree": 4, "disagree": 0}, "on_each_pair's_order": {"agree": 6, "disagree": 0}, "mean_difference": 0.2, "mean_absolute_difference_as_percent_of_the_mean_size": 16.7, "mean_absolute_difference_in_changes_between_members_as_percent_of_their_mean_size": 15.9}, "PBEsol against r²SCAN+rVV10": {"on_each_member's_sign": {"agree": 4, "disagree": 0}, "on_each_pair's_order": {"agree": 6, "disagree": 0}, "mean_difference": -17.5, "mean_absolute_difference_as_percent_of_the_mean_size": 13.7, "mean_absolute_difference_in_changes_between_members_as_percent_of_their_mean_size": 12.3}, "LDA against r²SCAN+rVV10": {"on_each_member's_sign": {"agree": 4, "disagree": 0}, "on_each_pair's_order": {"agree": 6, "disagree": 0}, "mean_difference": -124.0, "mean_absolute_difference_as_percent_of_the_mean_size": 81.4, "mean_absolute_difference_in_changes_between_members_as_percent_of_their_mean_size": 32.2}, "one-shot HSE06 against r²SCAN+rVV10": {"on_each_member's_sign": {"agree": 3, "disagree": 1}, "on_each_pair's_order": {"agree": 6, "disagree": 0}, "mean_difference": 46.1, "mean_absolute_difference_as_percent_of_the_mean_size": 43.4, "mean_absolute_difference_in_changes_between_members_as_percent_of_their_mean_size": 34.5}, "HSE06 against r²SCAN+rVV10": {"on_each_member's_sign": {"agree": 3, "disagree": 1}, "on_each_pair's_order": {"agree": 6, "disagree": 0}, "mean_difference": 44.0, "mean_absolute_difference_as_percent_of_the_mean_size": 42.4, "mean_absolute_difference_in_changes_between_members_as_percent_of_their_mean_size": 33.9}}}, {"quantity": "the energy of the change from the bare film, against free H2O at 0 K, in eV for each (H2O taken up)", "methods_and_checks": ["Single points, in VASP unless another code is named, on r²SCAN+rVV10 structures that the learned potential PET-MAD searched, at 0 K with static nuclei. One-shot HSE06 is HSE06's energy and levels on r²SCAN+rVV10's orbitals, without self-consistency. r²SCAN+rVV10's adsorption energies of water, with no vibrations, against 10 heats measured on oxides' powders: 39% off on average (our mark is 25%), and 10 are too large in size; the changes between them are 59% off (mark 50%), and 26 of 33 go the right way. This missed our marks. r²SCAN+rVV10's adsorption energies of water and ammonia, with no vibrations, against 6 from thermal desorption off single faces of TiO2 and MgO: 24% off on average (our mark is 25%), and 5 are too large in size; the changes between them are 40% off (mark 50%), and 6 of 6 go the right way. This met our marks. r²SCAN+rVV10's surface energies with water, against 7 measured on powders: 62% off on average (our mark is 25%), and 0 are too large in size; the changes between them are 92% off (mark 50%), and 13 of 17 go the right way. This missed our marks. A search with twice the effort, from another seed, found a lower form, by over 0.02 J/m², in 3 of 34 films with an ending or moved ions that keep their phase. The largest gain was 0.09 J/m², or 8% of their mean surface energy. The records give the forms so found, but a film with no such start may have missed as much."], "members": [{"member": "1 × (H2O taken up) on each face", "r²SCAN+rVV10": -2.14, "r²SCAN": -1.962, "PBEsol": -1.958, "LDA": -2.485, "one-shot HSE06": -1.792, "HSE06": -1.798}, {"member": "2 × (H2O taken up) on each face", "r²SCAN+rVV10": -1.573, "r²SCAN": -1.401, "PBEsol": -1.411, "LDA": -1.866, "one-shot HSE06": -1.214, "HSE06": -1.219}, {"member": "3 × (H2O taken up) on each face", "r²SCAN+rVV10": -1.319, "r²SCAN": -1.132, "PBEsol": -1.15, "LDA": -1.642, "one-shot HSE06": -0.926, "HSE06": -0.93}, {"member": "4 × (H2O taken up) on each face", "note": "Some of its molecules are on no cation, and its levels depend on how those are turned, so they aren't compared.", "r²SCAN+rVV10": -1.2, "r²SCAN": -1.057, "PBEsol": -1.092, "LDA": -1.489, "one-shot HSE06": -0.899, "HSE06": -0.904}], "agreement": {"margin": 0.03, "all methods": {"on_each_member's_sign": {"agree": 4, "disagree": 0}, "on_each_pair's_order": {"agree": 5, "disagree": 0, "too_close_to_tell": 1}}, "r²SCAN against r²SCAN+rVV10": {"on_each_member's_sign": {"agree": 4, "disagree": 0}, "on_each_pair's_order": {"agree": 6, "disagree": 0}, "mean_difference": 0.17, "mean_absolute_difference_as_percent_of_the_mean_size": 10.9, "mean_absolute_difference_in_changes_between_members_as_percent_of_their_mean_size": 4.5}, "PBEsol against r²SCAN+rVV10": {"on_each_member's_sign": {"agree": 4, "disagree": 0}, "on_each_pair's_order": {"agree": 6, "disagree": 0}, "mean_difference": 0.155, "mean_absolute_difference_as_percent_of_the_mean_size": 10.0, "mean_absolute_difference_in_changes_between_members_as_percent_of_their_mean_size": 7.4}, "LDA against r²SCAN+rVV10": {"on_each_member's_sign": {"agree": 4, "disagree": 0}, "on_each_pair's_order": {"agree": 6, "disagree": 0}, "mean_difference": -0.312, "mean_absolute_difference_as_percent_of_the_mean_size": 20.1, "mean_absolute_difference_in_changes_between_members_as_percent_of_their_mean_size": 6.4}, "one-shot HSE06 against r²SCAN+rVV10": {"on_each_member's_sign": {"agree": 4, "disagree": 0}, "on_each_pair's_order": {"agree": 5, "disagree": 0, "too_close_to_tell": 1}, "mean_difference": 0.35, "mean_absolute_difference_as_percent_of_the_mean_size": 22.5, "mean_absolute_difference_in_changes_between_members_as_percent_of_their_mean_size": 9.3}, "HSE06 against r²SCAN+rVV10": {"on_each_member's_sign": {"agree": 4, "disagree": 0}, "on_each_pair's_order": {"agree": 5, "disagree": 0, "too_close_to_tell": 1}, "mean_difference": 0.345, "mean_absolute_difference_as_percent_of_the_mean_size": 22.2, "mean_absolute_difference_in_changes_between_members_as_percent_of_their_mean_size": 9.5}}}, {"quantity": "the mean surface energy of its two faces, against free HF at 0 K, in J/m²", "methods_and_checks": ["Single points, in VASP unless another code is named, on r²SCAN+rVV10 structures that the learned potential PET-MAD searched, at 0 K with static nuclei. One-shot HSE06 is HSE06's energy and levels on r²SCAN+rVV10's orbitals, without self-consistency. It hasn't been checked against measurements. A search with twice the effort, from another seed, found a lower form, by over 0.02 J/m², in 3 of 34 films with an ending or moved ions that keep their phase. The largest gain was 0.09 J/m², or 8% of their mean surface energy. The records give the forms so found, but a film with no such start may have missed as much."], "members": [{"member": "1 × (HF taken up) on each face", "r²SCAN+rVV10": 0.265, "r²SCAN": 0.105, "PBEsol": 0.126, "LDA": 0.133, "one-shot HSE06": 0.112, "HSE06": 0.109}, {"member": "2 × (HF taken up) on each face", "r²SCAN+rVV10": -0.698, "r²SCAN": -0.788, "PBEsol": -0.672, "LDA": -0.876, "one-shot HSE06": -0.672, "HSE06": -0.678}], "agreement": {"margin": 0.02, "all methods": {"on_each_member's_sign": {"agree": 2, "disagree": 0}, "on_each_pair's_order": {"agree": 1, "disagree": 0}}, "r²SCAN against r²SCAN+rVV10": {"on_each_member's_sign": {"agree": 2, "disagree": 0}, "on_each_pair's_order": {"agree": 1, "disagree": 0}, "mean_difference": -0.125, "mean_absolute_difference_as_percent_of_the_mean_size": 26.0, "mean_absolute_difference_in_changes_between_members_as_percent_of_their_mean_size": 7.3}, "PBEsol against r²SCAN+rVV10": {"on_each_member's_sign": {"agree": 2, "disagree": 0}, "on_each_pair's_order": {"agree": 1, "disagree": 0}, "mean_difference": -0.0565, "mean_absolute_difference_as_percent_of_the_mean_size": 17.1, "mean_absolute_difference_in_changes_between_members_as_percent_of_their_mean_size": 17.1}, "LDA against r²SCAN+rVV10": {"on_each_member's_sign": {"agree": 2, "disagree": 0}, "on_each_pair's_order": {"agree": 1, "disagree": 0}, "mean_difference": -0.155, "mean_absolute_difference_as_percent_of_the_mean_size": 32.2, "mean_absolute_difference_in_changes_between_members_as_percent_of_their_mean_size": 4.8}, "one-shot HSE06 against r²SCAN+rVV10": {"on_each_member's_sign": {"agree": 2, "disagree": 0}, "on_each_pair's_order": {"agree": 1, "disagree": 0}, "mean_difference": -0.0635, "mean_absolute_difference_as_percent_of_the_mean_size": 18.6, "mean_absolute_difference_in_changes_between_members_as_percent_of_their_mean_size": 18.6}, "HSE06 against r²SCAN+rVV10": {"on_each_member's_sign": {"agree": 2, "disagree": 0}, "on_each_pair's_order": {"agree": 1, "disagree": 0}, "mean_difference": -0.068, "mean_absolute_difference_as_percent_of_the_mean_size": 18.3, "mean_absolute_difference_in_changes_between_members_as_percent_of_their_mean_size": 18.3}}}, {"quantity": "the film's energy over the compound's usual crystal, against free HF at 0 K, in meV per cation", "methods_and_checks": ["Single points, in VASP unless another code is named, on r²SCAN+rVV10 structures that the learned potential PET-MAD searched, at 0 K with static nuclei. One-shot HSE06 is HSE06's energy and levels on r²SCAN+rVV10's orbitals, without self-consistency. It hasn't been checked against measurements. A search with twice the effort, from another seed, found a lower form, by over 0.02 J/m², in 3 of 34 films with an ending or moved ions that keep their phase. The largest gain was 0.09 J/m², or 8% of their mean surface energy. The records give the forms so found, but a film with no such start may have missed as much."], "members": [{"member": "1 × (HF taken up) on each face", "r²SCAN+rVV10": 74.1, "r²SCAN": 29.2, "PBEsol": 35.1, "LDA": 37.2, "one-shot HSE06": 31.4, "HSE06": 30.5}, {"member": "2 × (HF taken up) on each face", "r²SCAN+rVV10": -194.9, "r²SCAN": -220.0, "PBEsol": -187.6, "LDA": -244.8, "one-shot HSE06": -187.7, "HSE06": -189.4}], "agreement": {"margin": 3.0, "all methods": {"on_each_member's_sign": {"agree": 2, "disagree": 0}, "on_each_pair's_order": {"agree": 1, "disagree": 0}}, "r²SCAN against r²SCAN+rVV10": {"on_each_member's_sign": {"agree": 2, "disagree": 0}, "on_each_pair's_order": {"agree": 1, "disagree": 0}, "mean_difference": -35.0, "mean_absolute_difference_as_percent_of_the_mean_size": 26.0, "mean_absolute_difference_in_changes_between_members_as_percent_of_their_mean_size": 7.4}, "PBEsol against r²SCAN+rVV10": {"on_each_member's_sign": {"agree": 2, "disagree": 0}, "on_each_pair's_order": {"agree": 1, "disagree": 0}, "mean_difference": -15.8, "mean_absolute_difference_as_percent_of_the_mean_size": 17.2, "mean_absolute_difference_in_changes_between_members_as_percent_of_their_mean_size": 17.2}, "LDA against r²SCAN+rVV10": {"on_each_member's_sign": {"agree": 2, "disagree": 0}, "on_each_pair's_order": {"agree": 1, "disagree": 0}, "mean_difference": -43.4, "mean_absolute_difference_as_percent_of_the_mean_size": 32.3, "mean_absolute_difference_in_changes_between_members_as_percent_of_their_mean_size": 4.8}, "one-shot HSE06 against r²SCAN+rVV10": {"on_each_member's_sign": {"agree": 2, "disagree": 0}, "on_each_pair's_order": {"agree": 1, "disagree": 0}, "mean_difference": -17.7, "mean_absolute_difference_as_percent_of_the_mean_size": 18.6, "mean_absolute_difference_in_changes_between_members_as_percent_of_their_mean_size": 18.6}, "HSE06 against r²SCAN+rVV10": {"on_each_member's_sign": {"agree": 2, "disagree": 0}, "on_each_pair's_order": {"agree": 1, "disagree": 0}, "mean_difference": -19.0, "mean_absolute_difference_as_percent_of_the_mean_size": 18.3, "mean_absolute_difference_in_changes_between_members_as_percent_of_their_mean_size": 18.3}}}, {"quantity": "the energy of the change from the bare film, against free HF at 0 K, in eV for each (HF taken up)", "methods_and_checks": ["Single points, in VASP unless another code is named, on r²SCAN+rVV10 structures that the learned potential PET-MAD searched, at 0 K with static nuclei. One-shot HSE06 is HSE06's energy and levels on r²SCAN+rVV10's orbitals, without self-consistency. It hasn't been checked against measurements. A search with twice the effort, from another seed, found a lower form, by over 0.02 J/m², in 3 of 34 films with an ending or moved ions that keep their phase. The largest gain was 0.09 J/m², or 8% of their mean surface energy. The records give the forms so found, but a film with no such start may have missed as much."], "members": [{"member": "1 × (HF taken up) on each face", "r²SCAN+rVV10": -2.614, "r²SCAN": -2.471, "PBEsol": -2.381, "LDA": -2.859, "one-shot HSE06": -2.285, "HSE06": -2.29}, {"member": "2 × (HF taken up) on each face", "r²SCAN+rVV10": -2.114, "r²SCAN": -1.984, "PBEsol": -1.859, "LDA": -2.275, "one-shot HSE06": -1.8, "HSE06": -1.805}], "agreement": {"margin": 0.03, "all methods": {"on_each_member's_sign": {"agree": 2, "disagree": 0}, "on_each_pair's_order": {"agree": 1, "disagree": 0}}, "r²SCAN against r²SCAN+rVV10": {"on_each_member's_sign": {"agree": 2, "disagree": 0}, "on_each_pair's_order": {"agree": 1, "disagree": 0}, "mean_difference": 0.136, "mean_absolute_difference_as_percent_of_the_mean_size": 5.8, "mean_absolute_difference_in_changes_between_members_as_percent_of_their_mean_size": 2.6}, "PBEsol against r²SCAN+rVV10": {"on_each_member's_sign": {"agree": 2, "disagree": 0}, "on_each_pair's_order": {"agree": 1, "disagree": 0}, "mean_difference": 0.244, "mean_absolute_difference_as_percent_of_the_mean_size": 10.3, "mean_absolute_difference_in_changes_between_members_as_percent_of_their_mean_size": 4.4}, "LDA against r²SCAN+rVV10": {"on_each_member's_sign": {"agree": 2, "disagree": 0}, "on_each_pair's_order": {"agree": 1, "disagree": 0}, "mean_difference": -0.203, "mean_absolute_difference_as_percent_of_the_mean_size": 8.6, "mean_absolute_difference_in_changes_between_members_as_percent_of_their_mean_size": 16.8}, "one-shot HSE06 against r²SCAN+rVV10": {"on_each_member's_sign": {"agree": 2, "disagree": 0}, "on_each_pair's_order": {"agree": 1, "disagree": 0}, "mean_difference": 0.321, "mean_absolute_difference_as_percent_of_the_mean_size": 13.6, "mean_absolute_difference_in_changes_between_members_as_percent_of_their_mean_size": 3.0}, "HSE06 against r²SCAN+rVV10": {"on_each_member's_sign": {"agree": 2, "disagree": 0}, "on_each_pair's_order": {"agree": 1, "disagree": 0}, "mean_difference": 0.316, "mean_absolute_difference_as_percent_of_the_mean_size": 13.4, "mean_absolute_difference_in_changes_between_members_as_percent_of_their_mean_size": 3.0}}}, {"quantity": "the mean surface energy of its two faces, against free HCl at 0 K, in J/m²", "methods_and_checks": ["Single points, in VASP unless another code is named, on r²SCAN+rVV10 structures that the learned potential PET-MAD searched, at 0 K with static nuclei. One-shot HSE06 is HSE06's energy and levels on r²SCAN+rVV10's orbitals, without self-consistency. It hasn't been checked against measurements. A search with twice the effort, from another seed, found a lower form, by over 0.02 J/m², in 3 of 34 films with an ending or moved ions that keep their phase. The largest gain was 0.09 J/m², or 8% of their mean surface energy. The records give the forms so found, but a film with no such start may have missed as much."], "members": [{"member": "1 × (HCl taken up) on each face", "r²SCAN+rVV10": 0.546, "r²SCAN": 0.435, "PBEsol": 0.427, "LDA": 0.447, "one-shot HSE06": 0.398, "HSE06": 0.398}, {"member": "2 × (HCl taken up) on each face", "r²SCAN+rVV10": -0.155, "r²SCAN": -0.143, "PBEsol": -0.17, "LDA": -0.423, "one-shot HSE06": -0.085, "HSE06": -0.089}], "agreement": {"margin": 0.02, "all methods": {"on_each_member's_sign": {"agree": 2, "disagree": 0}, "on_each_pair's_order": {"agree": 1, "disagree": 0}}, "r²SCAN against r²SCAN+rVV10": {"on_each_member's_sign": {"agree": 2, "disagree": 0}, "on_each_pair's_order": {"agree": 1, "disagree": 0}, "mean_difference": -0.0495, "mean_absolute_difference_as_percent_of_the_mean_size": 17.5, "mean_absolute_difference_in_changes_between_members_as_percent_of_their_mean_size": 17.5}, "PBEsol against r²SCAN+rVV10": {"on_each_member's_sign": {"agree": 2, "disagree": 0}, "on_each_pair's_order": {"agree": 1, "disagree": 0}, "mean_difference": -0.067, "mean_absolute_difference_as_percent_of_the_mean_size": 19.1, "mean_absolute_difference_in_changes_between_members_as_percent_of_their_mean_size": 14.8}, "LDA against r²SCAN+rVV10": {"on_each_member's_sign": {"agree": 2, "disagree": 0}, "on_each_pair's_order": {"agree": 1, "disagree": 0}, "mean_difference": -0.184, "mean_absolute_difference_as_percent_of_the_mean_size": 52.4, "mean_absolute_difference_in_changes_between_members_as_percent_of_their_mean_size": 24.1}, "one-shot HSE06 against r²SCAN+rVV10": {"on_each_member's_sign": {"agree": 2, "disagree": 0}, "on_each_pair's_order": {"agree": 1, "disagree": 0}, "mean_difference": -0.039, "mean_absolute_difference_as_percent_of_the_mean_size": 31.1, "mean_absolute_difference_in_changes_between_members_as_percent_of_their_mean_size": 31.1}, "HSE06 against r²SCAN+rVV10": {"on_each_member's_sign": {"agree": 2, "disagree": 0}, "on_each_pair's_order": {"agree": 1, "disagree": 0}, "mean_difference": -0.041, "mean_absolute_difference_as_percent_of_the_mean_size": 30.5, "mean_absolute_difference_in_changes_between_members_as_percent_of_their_mean_size": 30.5}}}, {"quantity": "the film's energy over the compound's usual crystal, against free HCl at 0 K, in meV per cation", "methods_and_checks": ["Single points, in VASP unless another code is named, on r²SCAN+rVV10 structures that the learned potential PET-MAD searched, at 0 K with static nuclei. One-shot HSE06 is HSE06's energy and levels on r²SCAN+rVV10's orbitals, without self-consistency. It hasn't been checked against measurements. A search with twice the effort, from another seed, found a lower form, by over 0.02 J/m², in 3 of 34 films with an ending or moved ions that keep their phase. The largest gain was 0.09 J/m², or 8% of their mean surface energy. The records give the forms so found, but a film with no such start may have missed as much."], "members": [{"member": "1 × (HCl taken up) on each face", "r²SCAN+rVV10": 152.4, "r²SCAN": 121.5, "PBEsol": 119.2, "LDA": 124.8, "one-shot HSE06": 111.0, "HSE06": 111.2}, {"member": "2 × (HCl taken up) on each face", "r²SCAN+rVV10": -43.2, "r²SCAN": -40.0, "PBEsol": -47.5, "LDA": -118.2, "one-shot HSE06": -23.8, "HSE06": -25.0}], "agreement": {"margin": 3.0, "all methods": {"on_each_member's_sign": {"agree": 2, "disagree": 0}, "on_each_pair's_order": {"agree": 1, "disagree": 0}}, "r²SCAN against r²SCAN+rVV10": {"on_each_member's_sign": {"agree": 2, "disagree": 0}, "on_each_pair's_order": {"agree": 1, "disagree": 0}, "mean_difference": -13.9, "mean_absolute_difference_as_percent_of_the_mean_size": 17.4, "mean_absolute_difference_in_changes_between_members_as_percent_of_their_mean_size": 17.4}, "PBEsol against r²SCAN+rVV10": {"on_each_member's_sign": {"agree": 2, "disagree": 0}, "on_each_pair's_order": {"agree": 1, "disagree": 0}, "mean_difference": -18.8, "mean_absolute_difference_as_percent_of_the_mean_size": 19.2, "mean_absolute_difference_in_changes_between_members_as_percent_of_their_mean_size": 14.8}, "LDA against r²SCAN+rVV10": {"on_each_member's_sign": {"agree": 2, "disagree": 0}, "on_each_pair's_order": {"agree": 1, "disagree": 0}, "mean_difference": -51.3, "mean_absolute_difference_as_percent_of_the_mean_size": 52.5, "mean_absolute_difference_in_changes_between_members_as_percent_of_their_mean_size": 24.2}, "one-shot HSE06 against r²SCAN+rVV10": {"on_each_member's_sign": {"agree": 2, "disagree": 0}, "on_each_pair's_order": {"agree": 1, "disagree": 0}, "mean_difference": -11.0, "mean_absolute_difference_as_percent_of_the_mean_size": 31.1, "mean_absolute_difference_in_changes_between_members_as_percent_of_their_mean_size": 31.1}, "HSE06 against r²SCAN+rVV10": {"on_each_member's_sign": {"agree": 2, "disagree": 0}, "on_each_pair's_order": {"agree": 1, "disagree": 0}, "mean_difference": -11.5, "mean_absolute_difference_as_percent_of_the_mean_size": 30.4, "mean_absolute_difference_in_changes_between_members_as_percent_of_their_mean_size": 30.4}}}, {"quantity": "the energy of the change from the bare film, against free HCl at 0 K, in eV for each (HCl taken up)", "methods_and_checks": ["Single points, in VASP unless another code is named, on r²SCAN+rVV10 structures that the learned potential PET-MAD searched, at 0 K with static nuclei. One-shot HSE06 is HSE06's energy and levels on r²SCAN+rVV10's orbitals, without self-consistency. It hasn't been checked against measurements. A search with twice the effort, from another seed, found a lower form, by over 0.02 J/m², in 3 of 34 films with an ending or moved ions that keep their phase. The largest gain was 0.09 J/m², or 8% of their mean surface energy. The records give the forms so found, but a film with no such start may have missed as much."], "members": [{"member": "1 × (HCl taken up) on each face", "r²SCAN+rVV10": -2.144, "r²SCAN": -1.918, "PBEsol": -1.877, "LDA": -2.333, "one-shot HSE06": -1.807, "HSE06": -1.806}, {"member": "2 × (HCl taken up) on each face", "r²SCAN+rVV10": -1.659, "r²SCAN": -1.443, "PBEsol": -1.438, "LDA": -1.896, "one-shot HSE06": -1.308, "HSE06": -1.312}], "agreement": {"margin": 0.03, "all methods": {"on_each_member's_sign": {"agree": 2, "disagree": 0}, "on_each_pair's_order": {"agree": 1, "disagree": 0}}, "r²SCAN against r²SCAN+rVV10": {"on_each_member's_sign": {"agree": 2, "disagree": 0}, "on_each_pair's_order": {"agree": 1, "disagree": 0}, "mean_difference": 0.221, "mean_absolute_difference_as_percent_of_the_mean_size": 11.6, "mean_absolute_difference_in_changes_between_members_as_percent_of_their_mean_size": 2.1}, "PBEsol against r²SCAN+rVV10": {"on_each_member's_sign": {"agree": 2, "disagree": 0}, "on_each_pair's_order": {"agree": 1, "disagree": 0}, "mean_difference": 0.244, "mean_absolute_difference_as_percent_of_the_mean_size": 12.8, "mean_absolute_difference_in_changes_between_members_as_percent_of_their_mean_size": 9.5}, "LDA against r²SCAN+rVV10": {"on_each_member's_sign": {"agree": 2, "disagree": 0}, "on_each_pair's_order": {"agree": 1, "disagree": 0}, "mean_difference": -0.213, "mean_absolute_difference_as_percent_of_the_mean_size": 11.2, "mean_absolute_difference_in_changes_between_members_as_percent_of_their_mean_size": 9.9}, "one-shot HSE06 against r²SCAN+rVV10": {"on_each_member's_sign": {"agree": 2, "disagree": 0}, "on_each_pair's_order": {"agree": 1, "disagree": 0}, "mean_difference": 0.344, "mean_absolute_difference_as_percent_of_the_mean_size": 18.1, "mean_absolute_difference_in_changes_between_members_as_percent_of_their_mean_size": 2.9}, "HSE06 against r²SCAN+rVV10": {"on_each_member's_sign": {"agree": 2, "disagree": 0}, "on_each_pair's_order": {"agree": 1, "disagree": 0}, "mean_difference": 0.343, "mean_absolute_difference_as_percent_of_the_mean_size": 18.0, "mean_absolute_difference_in_changes_between_members_as_percent_of_their_mean_size": 1.9}}}, {"quantity": "the mean surface energy of its two faces, against free NH3 at 0 K, in J/m²", "methods_and_checks": ["Single points, in VASP unless another code is named, on r²SCAN+rVV10 structures that the learned potential PET-MAD searched, at 0 K with static nuclei. One-shot HSE06 is HSE06's energy and levels on r²SCAN+rVV10's orbitals, without self-consistency. r²SCAN+rVV10's adsorption energies of water, with no vibrations, against 10 heats measured on oxides' powders: 39% off on average (our mark is 25%), and 10 are too large in size; the changes between them are 59% off (mark 50%), and 26 of 33 go the right way. This missed our marks. r²SCAN+rVV10's adsorption energies of water and ammonia, with no vibrations, against 6 from thermal desorption off single faces of TiO2 and MgO: 24% off on average (our mark is 25%), and 5 are too large in size; the changes between them are 40% off (mark 50%), and 6 of 6 go the right way. This met our marks. r²SCAN+rVV10's surface energies with water, against 7 measured on powders: 62% off on average (our mark is 25%), and 0 are too large in size; the changes between them are 92% off (mark 50%), and 13 of 17 go the right way. This missed our marks. A search with twice the effort, from another seed, found a lower form, by over 0.02 J/m², in 3 of 34 films with an ending or moved ions that keep their phase. The largest gain was 0.09 J/m², or 8% of their mean surface energy. The records give the forms so found, but a film with no such start may have missed as much."], "members": [{"member": "1 × (NH3 taken up) on each face", "r²SCAN+rVV10": 0.923, "r²SCAN": 0.807, "PBEsol": 0.708, "LDA": 0.67, "one-shot HSE06": 0.782, "HSE06": 0.779}, {"member": "2 × (NH3 taken up) on each face", "note": "The first empty level of the film lies so near the vacuum's that it may be a state of the vacuum.", "r²SCAN+rVV10": 0.418, "r²SCAN": 0.412, "PBEsol": 0.304, "LDA": 0.045, "one-shot HSE06": 0.492, "HSE06": 0.487}], "agreement": {"margin": 0.02, "all methods": {"on_each_member's_sign": {"agree": 2, "disagree": 0}, "on_each_pair's_order": {"agree": 1, "disagree": 0}}, "r²SCAN against r²SCAN+rVV10": {"on_each_member's_sign": {"agree": 2, "disagree": 0}, "on_each_pair's_order": {"agree": 1, "disagree": 0}, "mean_difference": -0.061, "mean_absolute_difference_as_percent_of_the_mean_size": 9.1, "mean_absolute_difference_in_changes_between_members_as_percent_of_their_mean_size": 21.8}, "PBEsol against r²SCAN+rVV10": {"on_each_member's_sign": {"agree": 2, "disagree": 0}, "on_each_pair's_order": {"agree": 1, "disagree": 0}, "mean_difference": -0.165, "mean_absolute_difference_as_percent_of_the_mean_size": 24.5, "mean_absolute_difference_in_changes_between_members_as_percent_of_their_mean_size": 20.0}, "LDA against r²SCAN+rVV10": {"on_each_member's_sign": {"agree": 2, "disagree": 0}, "on_each_pair's_order": {"agree": 1, "disagree": 0}, "mean_difference": -0.313, "mean_absolute_difference_as_percent_of_the_mean_size": 46.7, "mean_absolute_difference_in_changes_between_members_as_percent_of_their_mean_size": 23.8}, "one-shot HSE06 against r²SCAN+rVV10": {"on_each_member's_sign": {"agree": 2, "disagree": 0}, "on_each_pair's_order": {"agree": 1, "disagree": 0}, "mean_difference": -0.0335, "mean_absolute_difference_as_percent_of_the_mean_size": 16.0, "mean_absolute_difference_in_changes_between_members_as_percent_of_their_mean_size": 42.6}, "HSE06 against r²SCAN+rVV10": {"on_each_member's_sign": {"agree": 2, "disagree": 0}, "on_each_pair's_order": {"agree": 1, "disagree": 0}, "mean_difference": -0.0375, "mean_absolute_difference_as_percent_of_the_mean_size": 15.9, "mean_absolute_difference_in_changes_between_members_as_percent_of_their_mean_size": 42.2}}}, {"quantity": "the film's energy over the compound's usual crystal, against free NH3 at 0 K, in meV per cation", "methods_and_checks": ["Single points, in VASP unless another code is named, on r²SCAN+rVV10 structures that the learned potential PET-MAD searched, at 0 K with static nuclei. One-shot HSE06 is HSE06's energy and levels on r²SCAN+rVV10's orbitals, without self-consistency. r²SCAN+rVV10's adsorption energies of water, with no vibrations, against 10 heats measured on oxides' powders: 39% off on average (our mark is 25%), and 10 are too large in size; the changes between them are 59% off (mark 50%), and 26 of 33 go the right way. This missed our marks. r²SCAN+rVV10's adsorption energies of water and ammonia, with no vibrations, against 6 from thermal desorption off single faces of TiO2 and MgO: 24% off on average (our mark is 25%), and 5 are too large in size; the changes between them are 40% off (mark 50%), and 6 of 6 go the right way. This met our marks. r²SCAN+rVV10's surface energies with water, against 7 measured on powders: 62% off on average (our mark is 25%), and 0 are too large in size; the changes between them are 92% off (mark 50%), and 13 of 17 go the right way. This missed our marks. A search with twice the effort, from another seed, found a lower form, by over 0.02 J/m², in 3 of 34 films with an ending or moved ions that keep their phase. The largest gain was 0.09 J/m², or 8% of their mean surface energy. The records give the forms so found, but a film with no such start may have missed as much."], "members": [{"member": "1 × (NH3 taken up) on each face", "r²SCAN+rVV10": 257.7, "r²SCAN": 225.3, "PBEsol": 197.8, "LDA": 187.1, "one-shot HSE06": 218.5, "HSE06": 217.6}, {"member": "2 × (NH3 taken up) on each face", "note": "The first empty level of the film lies so near the vacuum's that it may be a state of the vacuum.", "r²SCAN+rVV10": 116.8, "r²SCAN": 115.0, "PBEsol": 84.9, "LDA": 12.6, "one-shot HSE06": 137.4, "HSE06": 136.0}], "agreement": {"margin": 3.0, "all methods": {"on_each_member's_sign": {"agree": 2, "disagree": 0}, "on_each_pair's_order": {"agree": 1, "disagree": 0}}, "r²SCAN against r²SCAN+rVV10": {"on_each_member's_sign": {"agree": 2, "disagree": 0}, "on_each_pair's_order": {"agree": 1, "disagree": 0}, "mean_difference": -17.1, "mean_absolute_difference_as_percent_of_the_mean_size": 9.1, "mean_absolute_difference_in_changes_between_members_as_percent_of_their_mean_size": 21.7}, "PBEsol against r²SCAN+rVV10": {"on_each_member's_sign": {"agree": 2, "disagree": 0}, "on_each_pair's_order": {"agree": 1, "disagree": 0}, "mean_difference": -45.9, "mean_absolute_difference_as_percent_of_the_mean_size": 24.5, "mean_absolute_difference_in_changes_between_members_as_percent_of_their_mean_size": 19.9}, "LDA against r²SCAN+rVV10": {"on_each_member's_sign": {"agree": 2, "disagree": 0}, "on_each_pair's_order": {"agree": 1, "disagree": 0}, "mean_difference": -87.4, "mean_absolute_difference_as_percent_of_the_mean_size": 46.7, "mean_absolute_difference_in_changes_between_members_as_percent_of_their_mean_size": 23.8}, "one-shot HSE06 against r²SCAN+rVV10": {"on_each_member's_sign": {"agree": 2, "disagree": 0}, "on_each_pair's_order": {"agree": 1, "disagree": 0}, "mean_difference": -9.3, "mean_absolute_difference_as_percent_of_the_mean_size": 16.0, "mean_absolute_difference_in_changes_between_members_as_percent_of_their_mean_size": 42.4}, "HSE06 against r²SCAN+rVV10": {"on_each_member's_sign": {"agree": 2, "disagree": 0}, "on_each_pair's_order": {"agree": 1, "disagree": 0}, "mean_difference": -10.4, "mean_absolute_difference_as_percent_of_the_mean_size": 15.8, "mean_absolute_difference_in_changes_between_members_as_percent_of_their_mean_size": 42.1}}}, {"quantity": "the energy of the change from the bare film, against free NH3 at 0 K, in eV for each (NH3 taken up)", "methods_and_checks": ["Single points, in VASP unless another code is named, on r²SCAN+rVV10 structures that the learned potential PET-MAD searched, at 0 K with static nuclei. One-shot HSE06 is HSE06's energy and levels on r²SCAN+rVV10's orbitals, without self-consistency. r²SCAN+rVV10's adsorption energies of water, with no vibrations, against 10 heats measured on oxides' powders: 39% off on average (our mark is 25%), and 10 are too large in size; the changes between them are 59% off (mark 50%), and 26 of 33 go the right way. This missed our marks. r²SCAN+rVV10's adsorption energies of water and ammonia, with no vibrations, against 6 from thermal desorption off single faces of TiO2 and MgO: 24% off on average (our mark is 25%), and 5 are too large in size; the changes between them are 40% off (mark 50%), and 6 of 6 go the right way. This met our marks. r²SCAN+rVV10's surface energies with water, against 7 measured on powders: 62% off on average (our mark is 25%), and 0 are too large in size; the changes between them are 92% off (mark 50%), and 13 of 17 go the right way. This missed our marks. A search with twice the effort, from another seed, found a lower form, by over 0.02 J/m², in 3 of 34 films with an ending or moved ions that keep their phase. The largest gain was 0.09 J/m², or 8% of their mean surface energy. The records give the forms so found, but a film with no such start may have missed as much."], "members": [{"member": "1 × (NH3 taken up) on each face", "r²SCAN+rVV10": -1.512, "r²SCAN": -1.295, "PBEsol": -1.405, "LDA": -1.959, "one-shot HSE06": -1.162, "HSE06": -1.168}, {"member": "2 × (NH3 taken up) on each face", "note": "The first empty level of the film lies so near the vacuum's that it may be a state of the vacuum.", "r²SCAN+rVV10": -1.179, "r²SCAN": -0.979, "PBEsol": -1.041, "LDA": -1.503, "one-shot HSE06": -0.824, "HSE06": -0.829}], "agreement": {"margin": 0.03, "all methods": {"on_each_member's_sign": {"agree": 2, "disagree": 0}, "on_each_pair's_order": {"agree": 1, "disagree": 0}}, "r²SCAN against r²SCAN+rVV10": {"on_each_member's_sign": {"agree": 2, "disagree": 0}, "on_each_pair's_order": {"agree": 1, "disagree": 0}, "mean_difference": 0.209, "mean_absolute_difference_as_percent_of_the_mean_size": 15.5, "mean_absolute_difference_in_changes_between_members_as_percent_of_their_mean_size": 5.1}, "PBEsol against r²SCAN+rVV10": {"on_each_member's_sign": {"agree": 2, "disagree": 0}, "on_each_pair's_order": {"agree": 1, "disagree": 0}, "mean_difference": 0.123, "mean_absolute_difference_as_percent_of_the_mean_size": 9.1, "mean_absolute_difference_in_changes_between_members_as_percent_of_their_mean_size": 9.3}, "LDA against r²SCAN+rVV10": {"on_each_member's_sign": {"agree": 2, "disagree": 0}, "on_each_pair's_order": {"agree": 1, "disagree": 0}, "mean_difference": -0.385, "mean_absolute_difference_as_percent_of_the_mean_size": 28.7, "mean_absolute_difference_in_changes_between_members_as_percent_of_their_mean_size": 36.9}, "one-shot HSE06 against r²SCAN+rVV10": {"on_each_member's_sign": {"agree": 2, "disagree": 0}, "on_each_pair's_order": {"agree": 1, "disagree": 0}, "mean_difference": 0.353, "mean_absolute_difference_as_percent_of_the_mean_size": 26.2, "mean_absolute_difference_in_changes_between_members_as_percent_of_their_mean_size": 1.5}, "HSE06 against r²SCAN+rVV10": {"on_each_member's_sign": {"agree": 2, "disagree": 0}, "on_each_pair's_order": {"agree": 1, "disagree": 0}, "mean_difference": 0.347, "mean_absolute_difference_as_percent_of_the_mean_size": 25.8, "mean_absolute_difference_in_changes_between_members_as_percent_of_their_mean_size": 1.8}}}, {"quantity": "the mean surface energy of its two faces, against free HF and H2O at 0 K, in J/m²", "methods_and_checks": ["Single points, in VASP unless another code is named, on r²SCAN+rVV10 structures that the learned potential PET-MAD searched, at 0 K with static nuclei. One-shot HSE06 is HSE06's energy and levels on r²SCAN+rVV10's orbitals, without self-consistency. It hasn't been checked against measurements. A search with twice the effort, from another seed, found a lower form, by over 0.02 J/m², in 3 of 34 films with an ending or moved ions that keep their phase. The largest gain was 0.09 J/m², or 8% of their mean surface energy. The records give the forms so found, but a film with no such start may have missed as much."], "members": [{"member": "1 × (O replaced by 2 F) on each face", "r²SCAN+rVV10": 0.079, "r²SCAN": -0.103, "PBEsol": -0.021, "LDA": 0.03, "one-shot HSE06": -0.097, "HSE06": -0.099}, {"member": "2 × (O replaced by 2 F) on each face", "r²SCAN+rVV10": -0.972, "r²SCAN": -1.098, "PBEsol": -0.912, "LDA": -1.038, "one-shot HSE06": -0.968, "HSE06": -0.974}], "agreement": {"margin": 0.02, "all methods": {"on_each_member's_sign": {"agree": 1, "disagree": 1}, "on_each_pair's_order": {"agree": 1, "disagree": 0}}, "r²SCAN against r²SCAN+rVV10": {"on_each_member's_sign": {"agree": 1, "disagree": 1}, "on_each_pair's_order": {"agree": 1, "disagree": 0}, "mean_difference": -0.154, "mean_absolute_difference_as_percent_of_the_mean_size": 29.3, "mean_absolute_difference_in_changes_between_members_as_percent_of_their_mean_size": 5.3}, "PBEsol against r²SCAN+rVV10": {"on_each_member's_sign": {"agree": 1, "disagree": 1}, "on_each_pair's_order": {"agree": 1, "disagree": 0}, "mean_difference": -0.02, "mean_absolute_difference_as_percent_of_the_mean_size": 15.2, "mean_absolute_difference_in_changes_between_members_as_percent_of_their_mean_size": 15.2}, "LDA against r²SCAN+rVV10": {"on_each_member's_sign": {"agree": 2, "disagree": 0}, "on_each_pair's_order": {"agree": 1, "disagree": 0}, "mean_difference": -0.0575, "mean_absolute_difference_as_percent_of_the_mean_size": 10.9, "mean_absolute_difference_in_changes_between_members_as_percent_of_their_mean_size": 1.6}, "one-shot HSE06 against r²SCAN+rVV10": {"on_each_member's_sign": {"agree": 1, "disagree": 1}, "on_each_pair's_order": {"agree": 1, "disagree": 0}, "mean_difference": -0.086, "mean_absolute_difference_as_percent_of_the_mean_size": 17.1, "mean_absolute_difference_in_changes_between_members_as_percent_of_their_mean_size": 17.1}, "HSE06 against r²SCAN+rVV10": {"on_each_member's_sign": {"agree": 1, "disagree": 1}, "on_each_pair's_order": {"agree": 1, "disagree": 0}, "mean_difference": -0.09, "mean_absolute_difference_as_percent_of_the_mean_size": 17.1, "mean_absolute_difference_in_changes_between_members_as_percent_of_their_mean_size": 16.7}}}, {"quantity": "the film's energy over the compound's usual crystal, against free HF and H2O at 0 K, in meV per cation", "methods_and_checks": ["Single points, in VASP unless another code is named, on r²SCAN+rVV10 structures that the learned potential PET-MAD searched, at 0 K with static nuclei. One-shot HSE06 is HSE06's energy and levels on r²SCAN+rVV10's orbitals, without self-consistency. It hasn't been checked against measurements. A search with twice the effort, from another seed, found a lower form, by over 0.02 J/m², in 3 of 34 films with an ending or moved ions that keep their phase. The largest gain was 0.09 J/m², or 8% of their mean surface energy. The records give the forms so found, but a film with no such start may have missed as much."], "members": [{"member": "1 × (O replaced by 2 F) on each face", "r²SCAN+rVV10": 21.9, "r²SCAN": -28.8, "PBEsol": -5.7, "LDA": 8.2, "one-shot HSE06": -27.0, "HSE06": -27.6}, {"member": "2 × (O replaced by 2 F) on each face", "r²SCAN+rVV10": -271.3, "r²SCAN": -306.6, "PBEsol": -254.8, "LDA": -289.9, "one-shot HSE06": -270.5, "HSE06": -271.9}], "agreement": {"margin": 3.0, "all methods": {"on_each_member's_sign": {"agree": 1, "disagree": 1}, "on_each_pair's_order": {"agree": 1, "disagree": 0}}, "r²SCAN against r²SCAN+rVV10": {"on_each_member's_sign": {"agree": 1, "disagree": 1}, "on_each_pair's_order": {"agree": 1, "disagree": 0}, "mean_difference": -43.0, "mean_absolute_difference_as_percent_of_the_mean_size": 29.3, "mean_absolute_difference_in_changes_between_members_as_percent_of_their_mean_size": 5.3}, "PBEsol against r²SCAN+rVV10": {"on_each_member's_sign": {"agree": 1, "disagree": 1}, "on_each_pair's_order": {"agree": 1, "disagree": 0}, "mean_difference": -5.55, "mean_absolute_difference_as_percent_of_the_mean_size": 15.0, "mean_absolute_difference_in_changes_between_members_as_percent_of_their_mean_size": 15.0}, "LDA against r²SCAN+rVV10": {"on_each_member's_sign": {"agree": 2, "disagree": 0}, "on_each_pair's_order": {"agree": 1, "disagree": 0}, "mean_difference": -16.1, "mean_absolute_difference_as_percent_of_the_mean_size": 11.0, "mean_absolute_difference_in_changes_between_members_as_percent_of_their_mean_size": 1.7}, "one-shot HSE06 against r²SCAN+rVV10": {"on_each_member's_sign": {"agree": 1, "disagree": 1}, "on_each_pair's_order": {"agree": 1, "disagree": 0}, "mean_difference": -24.0, "mean_absolute_difference_as_percent_of_the_mean_size": 17.0, "mean_absolute_difference_in_changes_between_members_as_percent_of_their_mean_size": 17.0}, "HSE06 against r²SCAN+rVV10": {"on_each_member's_sign": {"agree": 1, "disagree": 1}, "on_each_pair's_order": {"agree": 1, "disagree": 0}, "mean_difference": -25.0, "mean_absolute_difference_as_percent_of_the_mean_size": 17.1, "mean_absolute_difference_in_changes_between_members_as_percent_of_their_mean_size": 16.7}}}, {"quantity": "the energy of the change from the bare film, against free HF and H2O at 0 K, in eV for each (O replaced by 2 F)", "methods_and_checks": ["Single points, in VASP unless another code is named, on r²SCAN+rVV10 structures that the learned potential PET-MAD searched, at 0 K with static nuclei. One-shot HSE06 is HSE06's energy and levels on r²SCAN+rVV10's orbitals, without self-consistency. It hasn't been checked against measurements. A search with twice the effort, from another seed, found a lower form, by over 0.02 J/m², in 3 of 34 films with an ending or moved ions that keep their phase. The largest gain was 0.09 J/m², or 8% of their mean surface energy. The records give the forms so found, but a film with no such start may have missed as much."], "members": [{"member": "1 × (O replaced by 2 F) on each face", "r²SCAN+rVV10": -2.927, "r²SCAN": -2.82, "PBEsol": -2.626, "LDA": -3.033, "one-shot HSE06": -2.635, "HSE06": -2.639}, {"member": "2 × (O replaced by 2 F) on each face", "r²SCAN+rVV10": -2.343, "r²SCAN": -2.243, "PBEsol": -2.06, "LDA": -2.411, "one-shot HSE06": -2.048, "HSE06": -2.053}], "agreement": {"margin": 0.03, "all methods": {"on_each_member's_sign": {"agree": 2, "disagree": 0}, "on_each_pair's_order": {"agree": 1, "disagree": 0}}, "r²SCAN against r²SCAN+rVV10": {"on_each_member's_sign": {"agree": 2, "disagree": 0}, "on_each_pair's_order": {"agree": 1, "disagree": 0}, "mean_difference": 0.104, "mean_absolute_difference_as_percent_of_the_mean_size": 3.9, "mean_absolute_difference_in_changes_between_members_as_percent_of_their_mean_size": 1.2}, "PBEsol against r²SCAN+rVV10": {"on_each_member's_sign": {"agree": 2, "disagree": 0}, "on_each_pair's_order": {"agree": 1, "disagree": 0}, "mean_difference": 0.292, "mean_absolute_difference_as_percent_of_the_mean_size": 11.1, "mean_absolute_difference_in_changes_between_members_as_percent_of_their_mean_size": 3.1}, "LDA against r²SCAN+rVV10": {"on_each_member's_sign": {"agree": 2, "disagree": 0}, "on_each_pair's_order": {"agree": 1, "disagree": 0}, "mean_difference": -0.087, "mean_absolute_difference_as_percent_of_the_mean_size": 3.3, "mean_absolute_difference_in_changes_between_members_as_percent_of_their_mean_size": 6.5}, "one-shot HSE06 against r²SCAN+rVV10": {"on_each_member's_sign": {"agree": 2, "disagree": 0}, "on_each_pair's_order": {"agree": 1, "disagree": 0}, "mean_difference": 0.294, "mean_absolute_difference_as_percent_of_the_mean_size": 11.1, "mean_absolute_difference_in_changes_between_members_as_percent_of_their_mean_size": 0.5}, "HSE06 against r²SCAN+rVV10": {"on_each_member's_sign": {"agree": 2, "disagree": 0}, "on_each_pair's_order": {"agree": 1, "disagree": 0}, "mean_difference": 0.289, "mean_absolute_difference_as_percent_of_the_mean_size": 11.0, "mean_absolute_difference_in_changes_between_members_as_percent_of_their_mean_size": 0.3}}}, {"quantity": "the mean surface energy of its two faces, against free NH3 and H2O at 0 K, in J/m²", "methods_and_checks": ["Single points, in VASP unless another code is named, on r²SCAN+rVV10 structures that the learned potential PET-MAD searched, at 0 K with static nuclei. One-shot HSE06 is HSE06's energy and levels on r²SCAN+rVV10's orbitals, without self-consistency. It hasn't been checked against measurements. A search with twice the effort, from another seed, found a lower form, by over 0.02 J/m², in 3 of 34 films with an ending or moved ions that keep their phase. The largest gain was 0.09 J/m², or 8% of their mean surface energy. The records give the forms so found, but a film with no such start may have missed as much."], "members": [{"member": "1 × (O replaced by NH) on each face", "r²SCAN+rVV10": 2.496, "r²SCAN": 2.272, "PBEsol": 2.196, "LDA": 2.474, "one-shot HSE06": 2.13, "HSE06": 2.134}, {"member": "2 × (O replaced by NH) on each face", "r²SCAN+rVV10": 3.079, "r²SCAN": 2.88, "PBEsol": 2.667, "LDA": 2.93, "one-shot HSE06": 2.648, "HSE06": 2.651}, {"member": "1 × (3 O replaced by 2 N) on each face", "r²SCAN+rVV10": 5.082, "r²SCAN": 4.798, "PBEsol": 4.452, "LDA": 4.975, "one-shot HSE06": 4.44, "HSE06": 4.445}], "agreement": {"margin": 0.02, "all methods": {"on_each_member's_sign": {"agree": 3, "disagree": 0}, "on_each_pair's_order": {"agree": 3, "disagree": 0}}, "r²SCAN against r²SCAN+rVV10": {"on_each_member's_sign": {"agree": 3, "disagree": 0}, "on_each_pair's_order": {"agree": 3, "disagree": 0}, "mean_difference": -0.236, "mean_absolute_difference_as_percent_of_the_mean_size": 6.6, "mean_absolute_difference_in_changes_between_members_as_percent_of_their_mean_size": 3.3}, "PBEsol against r²SCAN+rVV10": {"on_each_member's_sign": {"agree": 3, "disagree": 0}, "on_each_pair's_order": {"agree": 3, "disagree": 0}, "mean_difference": -0.447, "mean_absolute_difference_as_percent_of_the_mean_size": 12.6, "mean_absolute_difference_in_changes_between_members_as_percent_of_their_mean_size": 12.8}, "LDA against r²SCAN+rVV10": {"on_each_member's_sign": {"agree": 3, "disagree": 0}, "on_each_pair's_order": {"agree": 3, "disagree": 0}, "mean_difference": -0.0927, "mean_absolute_difference_as_percent_of_the_mean_size": 2.6, "mean_absolute_difference_in_changes_between_members_as_percent_of_their_mean_size": 4.9}, "one-shot HSE06 against r²SCAN+rVV10": {"on_each_member's_sign": {"agree": 3, "disagree": 0}, "on_each_pair's_order": {"agree": 3, "disagree": 0}, "mean_difference": -0.48, "mean_absolute_difference_as_percent_of_the_mean_size": 13.5, "mean_absolute_difference_in_changes_between_members_as_percent_of_their_mean_size": 10.7}, "HSE06 against r²SCAN+rVV10": {"on_each_member's_sign": {"agree": 3, "disagree": 0}, "on_each_pair's_order": {"agree": 3, "disagree": 0}, "mean_difference": -0.476, "mean_absolute_difference_as_percent_of_the_mean_size": 13.4, "mean_absolute_difference_in_changes_between_members_as_percent_of_their_mean_size": 10.6}}}, {"quantity": "the film's energy over the compound's usual crystal, against free NH3 and H2O at 0 K, in meV per cation", "methods_and_checks": ["Single points, in VASP unless another code is named, on r²SCAN+rVV10 structures that the learned potential PET-MAD searched, at 0 K with static nuclei. One-shot HSE06 is HSE06's energy and levels on r²SCAN+rVV10's orbitals, without self-consistency. It hasn't been checked against measurements. A search with twice the effort, from another seed, found a lower form, by over 0.02 J/m², in 3 of 34 films with an ending or moved ions that keep their phase. The largest gain was 0.09 J/m², or 8% of their mean surface energy. The records give the forms so found, but a film with no such start may have missed as much."], "members": [{"member": "1 × (O replaced by NH) on each face", "r²SCAN+rVV10": 697.1, "r²SCAN": 634.6, "PBEsol": 613.2, "LDA": 691.0, "one-shot HSE06": 595.0, "HSE06": 595.8}, {"member": "2 × (O replaced by NH) on each face", "r²SCAN+rVV10": 859.9, "r²SCAN": 804.3, "PBEsol": 744.9, "LDA": 818.3, "one-shot HSE06": 739.4, "HSE06": 740.3}, {"member": "1 × (3 O replaced by 2 N) on each face", "r²SCAN+rVV10": 1419.3, "r²SCAN": 1340.0, "PBEsol": 1243.5, "LDA": 1389.4, "one-shot HSE06": 1240.1, "HSE06": 1241.3}], "agreement": {"margin": 3.0, "all methods": {"on_each_member's_sign": {"agree": 3, "disagree": 0}, "on_each_pair's_order": {"agree": 3, "disagree": 0}}, "r²SCAN against r²SCAN+rVV10": {"on_each_member's_sign": {"agree": 3, "disagree": 0}, "on_each_pair's_order": {"agree": 3, "disagree": 0}, "mean_difference": -65.8, "mean_absolute_difference_as_percent_of_the_mean_size": 6.6, "mean_absolute_difference_in_changes_between_members_as_percent_of_their_mean_size": 3.3}, "PBEsol against r²SCAN+rVV10": {"on_each_member's_sign": {"agree": 3, "disagree": 0}, "on_each_pair's_order": {"agree": 3, "disagree": 0}, "mean_difference": -125.0, "mean_absolute_difference_as_percent_of_the_mean_size": 12.6, "mean_absolute_difference_in_changes_between_members_as_percent_of_their_mean_size": 12.7}, "LDA against r²SCAN+rVV10": {"on_each_member's_sign": {"agree": 3, "disagree": 0}, "on_each_pair's_order": {"agree": 3, "disagree": 0}, "mean_difference": -25.9, "mean_absolute_difference_as_percent_of_the_mean_size": 2.6, "mean_absolute_difference_in_changes_between_members_as_percent_of_their_mean_size": 4.9}, "one-shot HSE06 against r²SCAN+rVV10": {"on_each_member's_sign": {"agree": 3, "disagree": 0}, "on_each_pair's_order": {"agree": 3, "disagree": 0}, "mean_difference": -134.0, "mean_absolute_difference_as_percent_of_the_mean_size": 13.5, "mean_absolute_difference_in_changes_between_members_as_percent_of_their_mean_size": 10.7}, "HSE06 against r²SCAN+rVV10": {"on_each_member's_sign": {"agree": 3, "disagree": 0}, "on_each_pair's_order": {"agree": 3, "disagree": 0}, "mean_difference": -133.0, "mean_absolute_difference_as_percent_of_the_mean_size": 13.4, "mean_absolute_difference_in_changes_between_members_as_percent_of_their_mean_size": 10.6}}}, {"quantity": "the energy of the change from the bare film, against free NH3 and H2O at 0 K, in eV for each (O replaced by NH)", "methods_and_checks": ["Single points, in VASP unless another code is named, on r²SCAN+rVV10 structures that the learned potential PET-MAD searched, at 0 K with static nuclei. One-shot HSE06 is HSE06's energy and levels on r²SCAN+rVV10's orbitals, without self-consistency. It hasn't been checked against measurements. A search with twice the effort, from another seed, found a lower form, by over 0.02 J/m², in 3 of 34 films with an ending or moved ions that keep their phase. The largest gain was 0.09 J/m², or 8% of their mean surface energy. The records give the forms so found, but a film with no such start may have missed as much."], "members": [{"member": "1 × (O replaced by NH) on each face", "r²SCAN+rVV10": 1.124, "r²SCAN": 1.161, "PBEsol": 1.087, "LDA": 1.064, "one-shot HSE06": 1.097, "HSE06": 1.102}, {"member": "2 × (O replaced by NH) on each face", "r²SCAN+rVV10": 1.05, "r²SCAN": 1.089, "PBEsol": 0.939, "LDA": 0.914, "one-shot HSE06": 0.982, "HSE06": 0.984}], "agreement": {"margin": 0.03, "all methods": {"on_each_member's_sign": {"agree": 2, "disagree": 0}, "on_each_pair's_order": {"agree": 1, "disagree": 0}}, "r²SCAN against r²SCAN+rVV10": {"on_each_member's_sign": {"agree": 2, "disagree": 0}, "on_each_pair's_order": {"agree": 1, "disagree": 0}, "mean_difference": 0.038, "mean_absolute_difference_as_percent_of_the_mean_size": 3.5, "mean_absolute_difference_in_changes_between_members_as_percent_of_their_mean_size": 2.7}, "PBEsol against r²SCAN+rVV10": {"on_each_member's_sign": {"agree": 2, "disagree": 0}, "on_each_pair's_order": {"agree": 1, "disagree": 0}, "mean_difference": -0.074, "mean_absolute_difference_as_percent_of_the_mean_size": 6.8, "mean_absolute_difference_in_changes_between_members_as_percent_of_their_mean_size": 100.0}, "LDA against r²SCAN+rVV10": {"on_each_member's_sign": {"agree": 2, "disagree": 0}, "on_each_pair's_order": {"agree": 1, "disagree": 0}, "mean_difference": -0.098, "mean_absolute_difference_as_percent_of_the_mean_size": 9.0, "mean_absolute_difference_in_changes_between_members_as_percent_of_their_mean_size": 102.7}, "one-shot HSE06 against r²SCAN+rVV10": {"on_each_member's_sign": {"agree": 2, "disagree": 0}, "on_each_pair's_order": {"agree": 1, "disagree": 0}, "mean_difference": -0.0475, "mean_absolute_difference_as_percent_of_the_mean_size": 4.4, "mean_absolute_difference_in_changes_between_members_as_percent_of_their_mean_size": 55.4}, "HSE06 against r²SCAN+rVV10": {"on_each_member's_sign": {"agree": 2, "disagree": 0}, "on_each_pair's_order": {"agree": 1, "disagree": 0}, "mean_difference": -0.044, "mean_absolute_difference_as_percent_of_the_mean_size": 4.0, "mean_absolute_difference_in_changes_between_members_as_percent_of_their_mean_size": 59.5}}}, {"quantity": "the mean surface energy of its two faces, against free O2 at 0 K, in J/m²", "methods_and_checks": ["Single points, in VASP unless another code is named, on r²SCAN+rVV10 structures that the learned potential PET-MAD searched, at 0 K with static nuclei. One-shot HSE06 is HSE06's energy and levels on r²SCAN+rVV10's orbitals, without self-consistency. It hasn't been checked against measurements. A search with twice the effort, from another seed, found a lower form, by over 0.02 J/m², in 3 of 34 films with an ending or moved ions that keep their phase. The largest gain was 0.09 J/m², or 8% of their mean surface energy. The records give the forms so found, but a film with no such start may have missed as much."], "members": [{"member": "1 × (O added as a peroxide) on each face", "r²SCAN+rVV10": 1.813, "r²SCAN": 1.637, "PBEsol": 1.512, "LDA": 1.624, "one-shot HSE06": 1.632, "HSE06": 1.624}, {"member": "2 × (O added as a peroxide) on each face", "r²SCAN+rVV10": 2.097, "r²SCAN": 1.972, "PBEsol": 1.722, "LDA": 1.664, "one-shot HSE06": 1.993, "HSE06": 1.977}], "agreement": {"margin": 0.02, "all methods": {"on_each_member's_sign": {"agree": 2, "disagree": 0}, "on_each_pair's_order": {"agree": 1, "disagree": 0}}, "r²SCAN against r²SCAN+rVV10": {"on_each_member's_sign": {"agree": 2, "disagree": 0}, "on_each_pair's_order": {"agree": 1, "disagree": 0}, "mean_difference": -0.15, "mean_absolute_difference_as_percent_of_the_mean_size": 7.7, "mean_absolute_difference_in_changes_between_members_as_percent_of_their_mean_size": 18.0}, "PBEsol against r²SCAN+rVV10": {"on_each_member's_sign": {"agree": 2, "disagree": 0}, "on_each_pair's_order": {"agree": 1, "disagree": 0}, "mean_difference": -0.338, "mean_absolute_difference_as_percent_of_the_mean_size": 17.3, "mean_absolute_difference_in_changes_between_members_as_percent_of_their_mean_size": 26.1}, "LDA against r²SCAN+rVV10": {"on_each_member's_sign": {"agree": 2, "disagree": 0}, "on_each_pair's_order": {"agree": 1, "disagree": 0}, "mean_difference": -0.311, "mean_absolute_difference_as_percent_of_the_mean_size": 15.9, "mean_absolute_difference_in_changes_between_members_as_percent_of_their_mean_size": 85.9}, "one-shot HSE06 against r²SCAN+rVV10": {"on_each_member's_sign": {"agree": 2, "disagree": 0}, "on_each_pair's_order": {"agree": 1, "disagree": 0}, "mean_difference": -0.142, "mean_absolute_difference_as_percent_of_the_mean_size": 7.3, "mean_absolute_difference_in_changes_between_members_as_percent_of_their_mean_size": 27.1}, "HSE06 against r²SCAN+rVV10": {"on_each_member's_sign": {"agree": 2, "disagree": 0}, "on_each_pair's_order": {"agree": 1, "disagree": 0}, "mean_difference": -0.154, "mean_absolute_difference_as_percent_of_the_mean_size": 7.9, "mean_absolute_difference_in_changes_between_members_as_percent_of_their_mean_size": 24.3}}}, {"quantity": "the film's energy over the compound's usual crystal, against free O2 at 0 K, in meV per cation", "methods_and_checks": ["Single points, in VASP unless another code is named, on r²SCAN+rVV10 structures that the learned potential PET-MAD searched, at 0 K with static nuclei. One-shot HSE06 is HSE06's energy and levels on r²SCAN+rVV10's orbitals, without self-consistency. It hasn't been checked against measurements. A search with twice the effort, from another seed, found a lower form, by over 0.02 J/m², in 3 of 34 films with an ending or moved ions that keep their phase. The largest gain was 0.09 J/m², or 8% of their mean surface energy. The records give the forms so found, but a film with no such start may have missed as much."], "members": [{"member": "1 × (O added as a peroxide) on each face", "r²SCAN+rVV10": 506.5, "r²SCAN": 457.3, "PBEsol": 422.3, "LDA": 453.6, "one-shot HSE06": 455.7, "HSE06": 453.6}, {"member": "2 × (O added as a peroxide) on each face", "r²SCAN+rVV10": 585.7, "r²SCAN": 550.6, "PBEsol": 480.9, "LDA": 464.8, "one-shot HSE06": 556.5, "HSE06": 552.1}], "agreement": {"margin": 3.0, "all methods": {"on_each_member's_sign": {"agree": 2, "disagree": 0}, "on_each_pair's_order": {"agree": 1, "disagree": 0}}, "r²SCAN against r²SCAN+rVV10": {"on_each_member's_sign": {"agree": 2, "disagree": 0}, "on_each_pair's_order": {"agree": 1, "disagree": 0}, "mean_difference": -42.2, "mean_absolute_difference_as_percent_of_the_mean_size": 7.7, "mean_absolute_difference_in_changes_between_members_as_percent_of_their_mean_size": 17.8}, "PBEsol against r²SCAN+rVV10": {"on_each_member's_sign": {"agree": 2, "disagree": 0}, "on_each_pair's_order": {"agree": 1, "disagree": 0}, "mean_difference": -94.5, "mean_absolute_difference_as_percent_of_the_mean_size": 17.3, "mean_absolute_difference_in_changes_between_members_as_percent_of_their_mean_size": 26.0}, "LDA against r²SCAN+rVV10": {"on_each_member's_sign": {"agree": 2, "disagree": 0}, "on_each_pair's_order": {"agree": 1, "disagree": 0}, "mean_difference": -86.9, "mean_absolute_difference_as_percent_of_the_mean_size": 15.9, "mean_absolute_difference_in_changes_between_members_as_percent_of_their_mean_size": 85.9}, "one-shot HSE06 against r²SCAN+rVV10": {"on_each_member's_sign": {"agree": 2, "disagree": 0}, "on_each_pair's_order": {"agree": 1, "disagree": 0}, "mean_difference": -40.0, "mean_absolute_difference_as_percent_of_the_mean_size": 7.3, "mean_absolute_difference_in_changes_between_members_as_percent_of_their_mean_size": 27.3}, "HSE06 against r²SCAN+rVV10": {"on_each_member's_sign": {"agree": 2, "disagree": 0}, "on_each_pair's_order": {"agree": 1, "disagree": 0}, "mean_difference": -43.2, "mean_absolute_difference_as_percent_of_the_mean_size": 7.9, "mean_absolute_difference_in_changes_between_members_as_percent_of_their_mean_size": 24.4}}}, {"quantity": "the energy of the change from the bare film, against free O2 at 0 K, in eV for each (O added as a peroxide)", "methods_and_checks": ["Single points, in VASP unless another code is named, on r²SCAN+rVV10 structures that the learned potential PET-MAD searched, at 0 K with static nuclei. One-shot HSE06 is HSE06's energy and levels on r²SCAN+rVV10's orbitals, without self-consistency. It hasn't been checked against measurements. A search with twice the effort, from another seed, found a lower form, by over 0.02 J/m², in 3 of 34 films with an ending or moved ions that keep their phase. The largest gain was 0.09 J/m², or 8% of their mean surface energy. The records give the forms so found, but a film with no such start may have missed as much."], "members": [{"member": "1 × (O added as a peroxide) on each face", "r²SCAN+rVV10": -0.02, "r²SCAN": 0.097, "PBEsol": -0.058, "LDA": -0.361, "one-shot HSE06": 0.261, "HSE06": 0.248}, {"member": "2 × (O added as a peroxide) on each face", "r²SCAN+rVV10": 0.228, "r²SCAN": 0.328, "PBEsol": 0.147, "LDA": -0.147, "one-shot HSE06": 0.433, "HSE06": 0.42}], "agreement": {"margin": 0.03, "all methods": {"on_each_member's_sign": {"agree": 0, "disagree": 2}, "on_each_pair's_order": {"agree": 1, "disagree": 0}}, "r²SCAN against r²SCAN+rVV10": {"on_each_member's_sign": {"agree": 1, "disagree": 0, "too_close_to_tell": 1}, "on_each_pair's_order": {"agree": 1, "disagree": 0}, "mean_difference": 0.109, "mean_absolute_difference_as_percent_of_the_mean_size": 87.5, "mean_absolute_difference_in_changes_between_members_as_percent_of_their_mean_size": 6.9}, "PBEsol against r²SCAN+rVV10": {"on_each_member's_sign": {"agree": 1, "disagree": 0, "too_close_to_tell": 1}, "on_each_pair's_order": {"agree": 1, "disagree": 0}, "mean_difference": -0.0595, "mean_absolute_difference_as_percent_of_the_mean_size": 48.0, "mean_absolute_difference_in_changes_between_members_as_percent_of_their_mean_size": 17.3}, "LDA against r²SCAN+rVV10": {"on_each_member's_sign": {"agree": 0, "disagree": 1, "too_close_to_tell": 1}, "on_each_pair's_order": {"agree": 1, "disagree": 0}, "mean_difference": -0.358, "mean_absolute_difference_as_percent_of_the_mean_size": 288.7, "mean_absolute_difference_in_changes_between_members_as_percent_of_their_mean_size": 13.7}, "one-shot HSE06 against r²SCAN+rVV10": {"on_each_member's_sign": {"agree": 1, "disagree": 0, "too_close_to_tell": 1}, "on_each_pair's_order": {"agree": 1, "disagree": 0}, "mean_difference": 0.243, "mean_absolute_difference_as_percent_of_the_mean_size": 196.0, "mean_absolute_difference_in_changes_between_members_as_percent_of_their_mean_size": 30.6}, "HSE06 against r²SCAN+rVV10": {"on_each_member's_sign": {"agree": 1, "disagree": 0, "too_close_to_tell": 1}, "on_each_pair's_order": {"agree": 1, "disagree": 0}, "mean_difference": 0.23, "mean_absolute_difference_as_percent_of_the_mean_size": 185.5, "mean_absolute_difference_in_changes_between_members_as_percent_of_their_mean_size": 30.6}}}]}